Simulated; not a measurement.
{"material": "amorphous Ge₃₅As₂₆Se₃₉", "family": "infrared chalcogenide glasses", "design": {"base": "As", "second": "Se", "second_percent": 39, "third": "Ge", "third_percent": 35, "fourth": null, "fourth_percent": 0}, "nominal_atomic_percent": {"As": 26.0, "Ge": 35.0, "Se": 39.0}, "method": "One cell of this glass, which learned potentials quenched from the melt and DFT then relaxed. One cell's values scatter about the glass's. The melts were cooled under a load, which was chosen to bring six trial glasses near their measured densities. So fast a quench leaves more disorder than a real glass has, and the composition may really crystallise or unmix. VASP then calculated the cells in r²SCAN+rVV10 at one k-point, without spin. A cell counts as relaxed if no force is over 0.15 eV/Å. A learned potential proposes how the ions follow a strain or a field, and directions in which it slides are pinned. That can leave one cell's modulus a fifth too high. The moduli are Voigt's averages, an upper bound. Neighbours are counted within 0.4 Å of the sum of their covalent radii but not across four-membered rings, and their means are over the atoms. The mean bond length averages each kind of bond's median. The formation energy is from the elements' crystals and molecules, whose runs had their own cutoff and k-meshes, with no correction. The electrons' responses are plain r²SCAN's. The spectrum is of independent electrons on a finer mesh, with the empty bands raised by HSE06's shift. Tauc's line is fitted where α is 100,000 to 400,000 per cm. The index is at 1550 nm, from that spectrum alone. The index leaves out the defects' absorption, below the Tauc gap or under 0.25 eV in r²SCAN. A nearly gapless cell's index can be a fifth from the others'.", "check_against_measurements": {"summary": "Against measurements on chalcogenide films and glasses, this method's mean error, and its root-mean-square error in a change, were: density 3% low and 4% (32 cases, and 1 with no value); Young's modulus 14% low and 20% (32 cases); index 7% high and 11% (18 cases); dielectric constant κ 4% high and 24% (8 cases, and 2 with no value); Tauc gap 22% low and 29% (27 cases). Over amorphous materials of all sorts, they were 1% high and 2% for 50 bond lengths, and 1% high and 13% for 53 coordination numbers. Between like materials the Tauc gap did no better than predicting no change. There were too few cases to judge dielectric constant κ. No formation energy or thermal conductivity was compared.", "properties": {"density": {"bar": "met", "least_change_taken_as_resolved": "10%"}, "Young's modulus": {"bar": "missed, with an error in a change of 20%, against a bar of 13% and 44% for predicting no change", "least_change_taken_as_resolved": "22%"}, "refractive index": {"bar": "missed, with an error in a change of 11%, against a bar of 3.5% and 22% for predicting no change", "least_change_taken_as_resolved": "13%"}, "mean bond length": {"bar": "missed, with an error in a change of 2.7% among films, against a bar of 2% and 22% for predicting no change", "least_change_taken_as_resolved": "4%"}, "mean coordination number": {"bar": "missed, with an error in a change of 13% (15% among films), against a bar of 10% and 69% for predicting no change", "least_change_taken_as_resolved": "17%"}}, "failed": {"Tauc gap, between like materials": "an error in a change of 29%, against a bar of 9% and 24% for predicting no change"}}, "atoms_in_the_cell": {"As": 26, "Ge": 35, "Se": 39}, "density_g_per_cm3": 4.612, "youngs_modulus_gpa": 27.426, "mean_coordination": 2.96, "mean_bond_length_angstrom": 2.454, "formation_energy_ev_per_atom": -0.057, "bulk_modulus_gpa": 20.173, "shear_modulus_gpa": 10.769, "failures": [], "structure_from_the_learned_potential": {"cubic_cell_side_angstrom": 13.971, "positions_angstrom": {"As": [[2.248, 8.315, 1.776], [13.951, 10.802, 13.459], [2.135, 12.212, 10.555], [12.903, 4.141, 6.363], [3.208, 7.297, 8.263], [6.616, 8.797, 12.623], [2.658, 5.281, 9.622], [5.669, 0.696, 9.478], [13.391, 2.647, 12.332], [3.226, 9.005, 11.607], [0.165, 2.809, 8.088], [3.67, 2.994, 2.621], [13.423, 6.221, 7.568], [5.754, 4.347, 7.866], [9.957, 0.537, 10.652], [10.406, 10.124, 13.57], [2.658, 4.243, 0.807], [10.437, 13.078, 12.515], [1.669, 8.665, 9.686], [5.759, 5.265, 5.55], [0.161, 4.878, 9.535], [3.365, 3.634, 7.895], [1.913, 10.813, 8.497], [11.818, 2.128, 8.487], [11.569, 13.659, 8.96], [8.166, 7.317, 11.339]], "Ge": [[10.185, 8.71, 11.575], [11.39, 2.475, 10.842], [4.329, 12.84, 6.201], [11.13, 5.573, 12.516], [3.323, 6.498, 11.998], [9.508, 13.552, 7.55], [4.777, 9.363, 6.48], [9.739, 3.612, 5.453], [12.61, 6.807, 4.05], [0.746, 3.617, 4.821], [6.399, 1.986, 7.471], [1.058, 6.005, 1.624], [7.129, 8.668, 7.205], [10.22, 8.224, 1.08], [2.296, 13.853, 13.267], [0.843, 0.907, 3.13], [3.446, 1.762, 9.573], [4.386, 5.826, 0.266], [1.561, 6.788, 6.49], [8.022, 10.671, 13.502], [9.321, 7.184, 4.353], [1.543, 8.83, 13.395], [11.174, 10.265, 3.678], [2.939, 9.635, 4.448], [9.5, 0.186, 3.822], [7.823, 10.896, 6.389], [7.166, 3.5, 4.463], [2.842, 0.851, 1.649], [5.172, 2.111, 12.864], [5.902, 13.362, 1.028], [12.788, 13.466, 3.575], [10.7, 0.953, 0.292], [7.859, 8.965, 9.529], [6.114, 3.174, 2.164], [7.763, 6.561, 6.12]], "Se": [[9.892, 4.325, 10.96], [9.74, 12.138, 5.502], [0.873, 8.815, 5.533], [7.599, 12.321, 8.304], [1.552, 1.432, 5.383], [9.513, 6.174, 0.166], [4.559, 7.781, 1.62], [1.872, 11.729, 0.598], [11.091, 8.397, 5.484], [12.189, 7.446, 11.515], [6.695, 2.296, 10.904], [4.249, 13.199, 2.693], [8.053, 12.627, 12.207], [8.416, 8.508, 2.61], [1.016, 6.422, 12.937], [12.411, 4.177, 13.899], [2.976, 2.662, 11.691], [5.913, 11.176, 4.974], [4.8, 13.415, 12.838], [4.302, 11.099, 8.206], [10.961, 13.009, 2.009], [7.161, 11.419, 1.629], [9.333, 5.264, 7.299], [1.727, 0.134, 9.051], [13.856, 11.601, 11.163], [6.011, 1.475, 5.193], [10.529, 5.336, 3.488], [13.218, 11.34, 4.493], [8.801, 1.902, 7.598], [6.033, 10.026, 10.647], [2.394, 5.356, 4.714], [12.389, 8.412, 2.084], [7.345, 1.304, 1.198], [6.492, 4.764, 0.366], [10.019, 10.019, 9.612], [13.823, 3.056, 2.689], [13.131, 0.678, 13.631], [2.369, 11.964, 5.083], [11.558, 0.938, 5.044]]}}, "structure_relaxed_by_dft": {"cubic_cell_side_angstrom": 13.969, "positions_angstrom": {"As": [[2.114, 8.312, 1.806], [13.913, 10.93, 13.497], [2.22, 12.217, 10.605], [12.895, 4.1, 6.508], [3.181, 7.348, 8.302], [6.692, 8.703, 12.566], [2.746, 5.363, 9.684], [5.784, 0.693, 9.637], [13.476, 2.523, 12.267], [3.213, 9.033, 11.662], [0.321, 2.764, 8.084], [3.625, 3.017, 2.748], [13.396, 6.147, 7.814], [5.944, 4.372, 8.061], [9.987, 0.459, 10.647], [10.448, 10.099, 13.554], [2.636, 4.213, 0.869], [10.309, 13.118, 12.646], [1.63, 8.704, 9.729], [5.72, 5.249, 5.732], [0.254, 4.745, 9.673], [3.554, 3.695, 8.038], [1.919, 10.867, 8.54], [12.022, 1.858, 8.453], [11.609, 13.413, 9.044], [8.274, 7.332, 11.199]], "Ge": [[10.257, 8.77, 11.48], [11.496, 2.37, 10.765], [4.231, 12.845, 6.152], [11.242, 5.562, 12.334], [3.363, 6.524, 12.051], [9.571, 13.466, 7.575], [4.744, 9.383, 6.387], [9.655, 3.572, 5.328], [12.438, 6.698, 4.051], [0.676, 3.63, 4.858], [6.522, 1.967, 7.612], [0.968, 5.953, 1.559], [7.134, 8.731, 7.131], [10.109, 8.074, 0.902], [2.32, 13.951, 13.236], [0.813, 0.913, 3.09], [3.587, 1.799, 9.694], [4.38, 5.782, 0.338], [1.449, 6.809, 6.601], [8.038, 10.621, 13.458], [9.146, 7.149, 4.193], [1.46, 8.913, 13.431], [11.106, 10.166, 3.249], [2.692, 9.585, 4.518], [9.701, 0.618, 4.108], [7.791, 10.969, 6.28], [7.094, 3.507, 4.588], [2.84, 0.9, 1.645], [5.261, 2.164, 12.988], [5.895, 13.337, 1.085], [12.798, 13.421, 3.483], [10.598, 1.18, 0.27], [7.88, 9.029, 9.456], [6.062, 3.159, 2.295], [7.737, 6.575, 6.103]], "Se": [[10.125, 4.324, 10.68], [9.725, 12.217, 5.442], [0.624, 8.831, 5.705], [7.583, 12.306, 8.256], [1.553, 1.442, 5.358], [9.484, 6.038, 13.863], [4.425, 7.931, 1.398], [1.951, 11.755, 0.518], [10.93, 8.462, 5.23], [12.283, 7.507, 11.449], [6.83, 2.303, 11.058], [4.186, 13.176, 2.712], [7.985, 12.579, 12.153], [8.224, 8.341, 2.374], [1.061, 6.451, 12.915], [12.544, 4.192, 13.73], [3.13, 2.763, 11.795], [5.822, 11.193, 4.902], [4.812, 13.522, 12.875], [4.318, 11.094, 8.163], [10.775, 13.341, 2.119], [7.106, 11.336, 1.592], [9.412, 5.289, 7.145], [1.817, 0.21, 9.165], [13.904, 11.663, 11.169], [5.899, 1.499, 5.37], [10.35, 5.277, 3.359], [13.267, 11.144, 3.848], [8.929, 1.857, 7.56], [6.01, 9.971, 10.622], [2.271, 5.434, 4.793], [12.302, 8.14, 1.926], [7.35, 1.253, 1.464], [6.542, 4.862, 0.632], [10.03, 10.134, 9.555], [13.723, 3.059, 2.723], [13.019, 0.69, 13.738], [2.232, 11.944, 5.122], [11.883, 0.703, 5.307]]}}, "run_times": ["melt and quench on a learned NEP in LAMMPS, and an anneal on PET-MAD-S 1.6, 6 runs (100 atoms): 721 to 1,103 s each on 4 vCPUs (AMD EPYC, Intel Xeon).", "r²SCAN+rVV10 relaxation in VASP, 6 runs (100 atoms): 539 to 830 s each on 16 vCPUs (AMD EPYC, Intel Xeon).", "r²SCAN response to a field in VASP, 3 runs (100 atoms): 1,935 to 3,239 s each on 16 vCPUs (AMD EPYC).", "r²SCAN+rVV10 force constants in VASP, 3 runs (100 atoms): 618 to 2,785 s each on 16 vCPUs (AMD EPYC).", "r²SCAN+rVV10 elastic constants in VASP, 6 runs (100 atoms): 888 to 2,106 s each on 16 vCPUs (AMD EPYC).", "HSE06 levels in VASP, 4 runs (100 atoms): 135 to 252 s each on 16 vCPUs (AMD EPYC, Intel Xeon).", "r²SCAN optical spectrum in VASP, 4 runs (100 atoms): 431 to 791 s each on 16 vCPUs (AMD EPYC).", "r²SCAN response to a field in VASP, with no result: 117 s on 16 vCPUs (AMD EPYC)."]}